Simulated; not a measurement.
{"formula": "Ac2SnBr8", "space_group": "C2/m", "property": "Bader charges", "method": {"name": "r²SCAN+rVV10, with Bader's analysis of the density", "program": "our DFT code", "known_error": "In our tests on over 100 crystals, our DFT code's and VASP's mean charges of an element differed by 0.01 e in the median, and by about 0.3 e at most, in perchlorates, where our DFT code's match a calculation with all the electrons."}, "notes": ["Sites are numbered by element in the order of the structure's list, and are given only where an element's atoms differ by 0.05 e or more.", "A Bader charge is not an oxidation state: in a salt it's usually smaller, and in an alloy it also counts how the atoms share the space.", "Our own script averages the atoms' charges, and gives any maximum of the density on a bond between two like atoms of a non-metal or metalloid to those atoms.", "The values leave out spin–orbit coupling.", "The remaining notes are on the crystal's structure and ground state.", "The gap of a halide in r²SCAN+rVV10 is typically 25 to 35% too narrow, by our tests."], "values": {"mean_charges_e": {"Ac": 2.16, "Sn": 1.21, "Br": -0.69}, "charges_of_unlike_sites_e": {"Br1": -0.7, "Br2": -0.7, "Br3": -0.74, "Br4": -0.64}, "mean_basin_volumes_Å3": {"Ac": 24.8, "Sn": 23.7, "Br": 37.1}}, "structure": {"cell": {"a": 21.587, "b": 4.45, "c": 7.764, "beta": 89.84}, "sites": [["Ac", "4i", 0.3396, 0, 0.6761], ["Sn", "2a", 0, 0, 0], ["Br", "4i", 0.105, 0, 0.5412], ["Br", "4i", 0.139, 0, 0.0309], ["Br", "4i", 0.2667, 0, 0.3105], ["Br", "4i", 0.4847, 0, 0.7496]], "relaxed_in": "r²SCAN+rVV10", "starting_structure": "a calculated one from the Alexandria database"}, "ground_state": {"method": "r²SCAN+rVV10", "program": "our DFT code", "energy_above_hull_meV_per_atom": 60, "magnetic_order": "none"}, "run_times": {"this_property": ["Our DFT code, r²SCAN+rVV10 single point with Bader charges (11 atoms, 135 k-points): 16 s on 16 vCPUs (Intel Xeon)."]}}